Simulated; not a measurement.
{"formula": "YbPtGa", "space_group": "Pnma", "property": "plasma frequency and Fermi velocity", "method": {"name": "r²SCAN", "program": "The DFT code and BoltzTraP2 26.3.1", "known_error": "In our tests on 28 metals, its plasma frequencies missed the measured ones by 13% in the median and were mostly too high, most of all in the magnets Fe and FeSn, at 1.7 and 2.6 times the measured."}, "notes": ["BoltzTraP2 interpolated the bands from 2700 irreducible k-points. The sums over the Fermi surface are at 300 K, without spin–orbit coupling. The plasma frequency is Drude's, unscreened. All electrons are taken to have one mean free path λ, which isn't calculated. Correlations that make electrons heavier are left out.", "The remaining notes are on the crystal's structure and ground state.", "r²SCAN binds trivalent Yb too weakly, by about 0.6 eV for each Yb atom beyond its usual error, and divalent YbCl₂ by 0.4, in our tests against measurement. It also puts Yb's filled 4f levels too high, which narrows the gap of a compound of divalent Yb or closes it."], "caution": "The crystal's structure or ground state is in some doubt; see the notes after the results.", "values": {"plasma_frequency_eV": 3.38, "rms_fermi_velocity_1e5_m_per_s": 2.96, "resistivity_times_mean_free_path_1e-16_ohm_m2": 14.1, "lowest_plasma_frequency_eV": 2.5, "highest_plasma_frequency_eV": 4.11, "resistivity_times_mean_free_path_along_best_axis_1e-16_ohm_m2": 9.51, "resistivity_times_mean_free_path_along_worst_axis_1e-16_ohm_m2": 24.0}, "structure": {"cell": {"a": 6.918, "b": 4.364, "c": 7.638}, "sites": [["Yb", "4c", 0.0166, 0.25, 0.1914], ["Pt", "4c", 0.2818, 0.25, 0.8953], ["Ga", "4c", 0.1652, 0.25, 0.5734]], "relaxed_in": "r²SCAN", "starting_structure": "a calculated one from the Materials Project"}, "ground_state": {"method": "r²SCAN", "program": "dft", "energy_above_hull_meV_per_atom": 0, "magnetic_order": "none"}, "notes_on_the_results": {"notes": ["The plasma frequency is 4.11 eV along b, 3.34 along a and 2.50 along c, with a root mean square of 3.38. On their own k-mesh, these sums have 0.96 states per eV and atom at the Fermi level.", "The resistivity times λ is 9.51 × 10⁻¹⁶ Ω m² along b, 15.2 along a and 24.0 along c, with a harmonic mean of 14.1.", "The remaining notes are on the crystal's structure and ground state.", "Learned potentials relaxed some other structures of this formula and put them higher, and DFT didn't calculate them, so one may still be lower.", "Spin–orbit coupling takes the ground state's density of states at the Fermi level from 0.95 to 1.62 per eV per atom. So large a change may come from a sharp peak, and is then unreliable."]}, "run_times": {"this_property": ["r²SCAN single point with band energies, 13 runs (12 atoms, 192 k-points): from 12 s (bands at 69 k-points) to 39 s (bands at 675 k-points) on 16 vCPUs (AMD EPYC), summing to 6.3 min.", "BoltzTraP2, band interpolation and Boltzmann transport, 5 runs (12 atoms, 34 bands): from 11 s (69 irreducible k-points) to 66 s (2,700 irreducible k-points) on 4 vCPUs (AMD EPYC), summing to 2.0 min.", "Together these used 1.8 vCPU-hours."]}}